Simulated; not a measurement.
{"formula": "AlRhF6", "space_group": "R-3", "property": "spin–orbit splittings at the band edges", "method": {"name": "r²SCAN with spin–orbit coupling", "program": "dft", "known_error": "In our tests on 11 semiconductors with no atom heavier than tellurium, r²SCAN's split-off energies were typically 5% under the measured ones (in Carrier and Wei, arXiv:cond-mat/0403409), while its gaps are usually too narrow, and its spin splittings have had only one test against measurement (Sakano et al., arXiv:1205.3005)."}, "notes": ["The bands, and so the gap, were made self-consistent with spin–orbit coupling, with no atom moved.", "The crystal has an inversion, which with time reversal keeps every level twofold, so no band's spins are split.", "Coordinates of k are in the reciprocal axes of the conventional cell.", "The remaining notes are on the crystal's structure and ground state.", "In our tests on compounds of Rh, Ir, Pd, Pt or Au with oxygen or a halogen, the gap in r²SCAN was typically 30 to 50% narrower than HSE06's, which may itself be too wide."], "structure": {"cell": {"a": 4.847, "c": 13.091}, "sites": [["Al", "3a", 0, 0, 0], ["Rh", "3b", 0, 0, 0.5], ["F", "18f", 0.0182, 0.3725, 0.7459]], "relaxed_in": "r²SCAN", "starting_structure": "a calculated one from the Alexandria database"}, "values": {"r²SCAN_gap_without_the_coupling_eV": 2.49, "r²SCAN_gap_with_the_coupling_eV": 2.46, "valence_top_at": "zone-boundary point k = (0, 0.5, 1)", "conduction_bottom_at": "zone-boundary point k = (0, 0.5, 1)", "valence_spin_splitting_meV": 0, "valence_spin_splitting_coefficient_α_eV_Å": 0, "conduction_spin_splitting_meV": 0, "conduction_spin_splitting_coefficient_α_eV_Å": 0}, "ground_state": {"method": "r²SCAN", "program": "dft", "energy_above_hull_meV_per_atom": 40, "magnetic_order": "none"}, "notes_on_the_results": {"notes": ["Without the coupling, neither edge is a threefold level that lies clear of the other bands, so no split-off energy is given."]}, "run_times": {"this_property": ["r²SCAN+SOC single point with band energies (8 atoms, 100 k-points, with a search for the band edges over many further k-points): 8 s on 16 vCPUs (AMD EPYC)."]}}